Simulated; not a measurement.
{"formula": "SrSnO3", "space_group": "Pnma", "property": "point defect", "of": {"defect": "interstitial H"}, "method": {"name": "HSE06 supercell at one k-point, with the atoms held where r²SCAN left them after a search in PBEsol, and corrected for its size", "program": "VASP 6.6.1, with our DFT code for the band gap and the permittivities, and pydefect 0.10.1 for the correction", "known_error": "Hydrogen's levels were 0.09 eV from measured ones on average in eight semiconductors, though in wide gaps it came out deep where a shallow state is also seen."}, "notes": ["Charges from +1 to −1 were calculated, in a supercell of 80 atoms whose images lie 11.4 Å apart. There, at one mean-value k-point, away from Γ, VASP relaxed eleven defect structures with PBEsol, and then, with r²SCAN, the best at each charge that the defect held. A relaxation stops, often at its first step in the second functional, once it is predicted to gain under 4 meV more in the first or 8 meV in the second, and that gain is counted. One that runs out of steps may have up to 50 meV left. The size correction (after Kumagai and Oba) uses a static permittivity of 14.5 to 17.0 by axis.", "Only its likeliest places were calculated, so a lower one may have been missed. Only the nearest neighbours are listed, so longer bonds may be left out.", "The remaining notes are on the crystal's structure and ground state.", "The gap in r²SCAN is typically 20 to 30% too narrow, by our tests."], "caution": "Some of these results are doubtful; see the notes after them.", "values": {"host_band_gap_eV": 3.53, "stable_charges": [1, 0], "transition_levels": [{"charges": "+1/0", "above_valence_band_eV": 3.51, "below_conduction_band_eV": 0.02, "kind": "shallow donor"}]}, "structure": {"cell": {"a": 5.73, "b": 8.087, "c": 5.721}, "sites": [["Sr", "4c", 0.0268, 0.25, 0.4944], ["Sn", "4a", 0, 0, 0], ["O", "4c", 0.4865, 0.25, 0.5673], ["O", "8d", 0.2178, 0.5354, 0.7174]], "relaxed_in": "r²SCAN", "starting_structure": "a measured one from the Crystallography Open Database"}, "ground_state": {"method": "r²SCAN", "program": "our DFT code", "energy_above_hull_meV_per_atom": 0, "magnetic_order": "none"}, "notes_on_the_results": {"notes": ["VASP then ran HSE06 on two of the defect's structures and on the perfect cell, with the atoms held. Those are the states that were stable in r²SCAN or might become so, and the hybrid hasn't tested any other charge. The valence-band top is the perfect cell's highest level, moved by r²SCAN's step from its k-point to the true top, and the gap of 3.5 eV is HSE06's by our DFT code. These values leave out spin–orbit coupling, which hardly changes the ground state's gap.", "As the Fermi level rises through the gap, the defect's charge goes from +1 to 0. (+1/0) is shallow: no deeper state of its electron was found, and a hydrogen-like model with a calculated band mass of 0.36 free-electron masses binds it by roughly 0.02 eV. No negative state was found to be stable in the gap.", "Counting from the valence-band top, the study from r²SCAN's energies, in the same gap, has (+1/0) shallow, about 0.02 eV from the conduction-band bottom by a hydrogen-like model.", "At a charge of +1, it has 1 O at 0.99 Å.", "In HSE06 some of the charge is in a band at a charge of 0, so that state is left out.", "These further numbers aren't settled. A state at a charge of 0 isn't counted, since some of the charge is in a band. If it is counted, then by HSE06's own states, at +1 and 0, (+1/0) lies 0.47 eV inside the conduction band. The energy of so spread an electron depends on the cell. At its one k-point, the perfect crystal's lowest empty level lies 0.72 eV above the conduction-band bottom, and the electron gains up to 0.12 eV by exchange with itself.", "A shallow level's depth isn't the hybrid's own, since the model takes its mass and permittivity from the study in r²SCAN. HSE06 often makes so wide a gap too narrow, by a few tenths of an eV or, in the widest, by over 2 eV, so levels may lie further from one edge or both than is given, and one just inside the true gap may be missed."]}, "run_times": {"this_property": ["Our DFT code, r²SCAN single point (20 atoms, 36 k-points): 25 s on 4 vCPUs (Intel Xeon Platinum 8259CL).", "Our DFT code, HSE06 single point (20 atoms, 32 k-points): 49 s on 16 vCPUs (AMD EPYC).", "Our DFT code, r²SCAN single point with band energies (20 atoms, 64 k-points, bands at 4 k-points): 11 s on 16 vCPUs (AMD EPYC).", "Our DFT code, r²SCAN DFPT Γ-point phonons, permittivity and Born charges with their ground state (20 atoms, 72 k-points, further k-points of its own for the field's response): 73 s on 16 vCPUs (Intel Xeon).", "pydefect, finite-size charge corrections, 13 runs: 2 to 3 s each on 4 vCPUs, summing to 29 s.", "Its runs, timed or not, include those on the perfect crystal, and the semilocal search for the defect's structures."]}}